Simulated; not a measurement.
{"formula": "LaPd4In3", "space_group": "R-3m", "property": "relaxed structure and formation energy", "method": {"name": "r²SCAN", "program": "dft", "known_error": "On alloys and other crystals with few anions or none in our tests, it missed measured formation enthalpies by 0.05 eV per atom and volumes by 1.5% on average. Its competing phases and elements may have used any of our builds. Put on one zero, their energies agreed within 0.13 meV per atom in nine of ten, but about one magnetic run in fifty ended in another state."}, "notes": ["A learned potential took the relaxation's first steps, and DFT finished it. No distortion of lower symmetry was looked for, except any that an order of spins or orbitals brings, so the crystal may be unstable against one.", "The hull is built from a list of measured and predicted phases of these elements, in the same method. Most of those were relaxed by a learned potential and then loosely by DFT, which in a few left the potential's cell as it was.", "In our tests the cohesive energies of 22 transition metals missed by 0.4 eV per atom on average, and a compound carries its elements' errors in proportion.", "The states at the Fermi level are averaged over about 0.1 eV.", "A label such as Pd1 counts that element's sites, in the structure's order.", "The formation energy is relative to double hcp La, fcc Pd (ferromagnetic in r²SCAN, unlike the real metal; the moments lower that metal by about 10 meV per Pd atom) and tetragonal In.", "Our list of phases has no other structure of this formula, so none was compared."], "structure": {"cell": {"a": 4.564, "c": 26.839}, "sites": [["La", "3a", 0, 0, 0], ["Pd", "6c", 0, 0, 0.1332], ["Pd", "6c", 0, 0, 0.3995], ["In", "3b", 0, 0, 0.5], ["In", "6c", 0, 0, 0.2426]], "relaxed_in": "r²SCAN", "before_relaxation": {"source": "a calculated one from the Alexandria database", "space_group": "R-3m", "cell": {"a": 4.602, "c": 26.893}, "sites": [["La", "3a", 0, 0, 0], ["Pd", "6c", 0, 0, 0.1325], ["Pd", "6c", 0, 0, 0.3979], ["In", "3b", 0, 0, 0.5], ["In", "6c", 0, 0, 0.2436]]}}, "values": {"formation_energy_eV_per_atom": -0.675, "energy_above_hull_meV_per_atom": 64, "cohesive_energy_eV_per_atom": 4.12, "band_gap_eV": 0.0, "states_at_fermi_level_per_eV_per_atom": 0.47, "unenhanced_sommerfeld_coefficient_mJ_per_K2_per_mol_of_atoms": 1.11, "density_g_per_cm3": 9.36, "volume_Å3_per_atom": 20.17, "magnetic_order": "none", "dimensions_of_bonding": 3, "is_polar": false, "nearest_neighbours_Å": {"Pd–In": 2.7, "La–Pd": 3.18}, "neighbours": {"La": "8 Pd (6 at 3.18 and 2 at 3.57 Å) and 6 In at 3.59 Å", "Pd1": "7 In (3 at 2.78, 3 at 2.87 and 1 at 2.94 Å), 6 Pd at 3.19 Å and 1 La at 3.57 Å", "Pd2": "4 In (1 at 2.70 and 3 at 2.72 Å), 3 La at 3.18 Å and 3 Pd at 3.19 Å", "In1": "8 Pd (2 at 2.70 and 6 at 2.78 Å) [cube]", "In2": "7 Pd (3 at 2.72, 3 at 2.87 and 1 at 2.94 Å), 3 In at 3.33 Å and 3 La at 3.59 Å"}, "lowest_mixture_of_other_formulas": [{"formula": "LaPd3In2", "space_group": "Pnma", "share_of_atoms": 0.75, "formation_energy_eV_per_atom": -0.795, "structure_is_by_analogy": true}, {"formula": "Pd13In9", "space_group": "P-3m1", "share_of_atoms": 0.131, "formation_energy_eV_per_atom": -0.588, "structure_is_by_analogy": true}, {"formula": "Pd2In3", "space_group": "P-3m1", "share_of_atoms": 0.119, "formation_energy_eV_per_atom": -0.556, "structure_is_from": "the Materials Project"}], "energy_above_that_mixture_meV_per_atom": 64}, "notes_on_the_results": {"notes": ["No lower state came from starting with parallel spins."]}, "run_times": {"relaxation_and_ground_state": ["The learned potential PET-MAD, first guess at the structure, which DFT may not use (8 atoms): 15 s on 4 vCPUs (Intel Xeon).", "r²SCAN single point, 5 runs (8 atoms): from 13 s (64 k-points, spin-polarised) to 34 s (242 k-points, spin-polarised, light settings) on 4 vCPUs (Intel Xeon), summing to 1.9 min.", "r²SCAN relaxation (8 atoms, 256 k-points, 7 steps): 35 s on 4 vCPUs (Intel Xeon).", "r²SCAN relaxation (8 atoms, 578 k-points, 4 steps): 18 s on 16 vCPUs (Intel Xeon).", "r²SCAN single point with band energies (8 atoms, 338 k-points, bands at 156 k-points): 10 s on 16 vCPUs (Intel Xeon).", "Together these used 18 vCPU-minutes."]}}